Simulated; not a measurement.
{"formula": "Ag6NpCl12", "space_group": "R-3", "property": "relaxed structure and formation energy", "method": {"name": "r²SCAN+U (U = 1 eV on Np)", "program": "dft", "known_error": "On 18 oxides and halides of Np and Pu in our tests, each left out of the fit of its elements' energies, it missed measured formation enthalpies by 0.04 eV per atom on average, but, partly against estimated enthalpies, it put some halides 0.05 to 0.27 too low."}, "notes": ["The values with spin–orbit coupling rest on a further run, with no atom moved and the spins started along c. All the others leave it out.", "The hull is built from a list of measured and predicted phases of these elements, in the same method. Most of those were relaxed by a learned potential and then loosely by DFT, which in a few left the potential's cell as it was.", "The energies of the metals with a U, and of O₂, F₂ and Cl₂, each have a shift that is fitted to measured formation enthalpies.", "In our tests on halides, partly against estimated enthalpies, the method favoured trivalent Np too much, by up to 0.25 eV per atom, which bears on the energy above the hull.", "The states at the Fermi level are averaged over about 0.1 eV.", "A label such as Cl1 counts that element's sites, in the structure's order.", "The formation energy is relative to fcc Ag, Np's fitted energy and Cl₂'s fitted energy.", "Our list of phases has no other structure of this formula, so none was compared.", "The moments on neptunium are the spins alone, without the orbital moment, which opposes the spin and is usually as large or larger. The real moments on neptunium, and their order, may be quite different, or they may vanish.", "Neptunium has no stable isotope, so this crystal is radioactive.", "The formation energy isn't corrected for spin–orbit coupling.", "r²SCAN+U can choose the wrong magnetic order, or give one to a crystal that really has none."], "caution": "Some of these results are doubtful; see the notes after them.", "structure": {"cell": {"a": 11.512, "c": 12.516}, "sites": [["Ag", "18f", 0.0048, 0.2473, 0.6342], ["Np", "3a", 0, 0, 0], ["Cl", "18f", 0.0031, 0.1892, 0.376], ["Cl", "18f", -0.0045, 0.1818, 0.8775]], "relaxed_in": "r²SCAN+U (U = 1 eV on Np)", "before_relaxation": {"source": "a calculated one from the Alexandria database", "space_group": "R-3", "cell": {"a": 11.793, "c": 12.42}, "sites": [["Ag", "18f", 0.0088, 0.2428, 0.6127], ["Np", "3a", 0, 0, 0], ["Cl", "18f", 0.0046, 0.2099, 0.3837], ["Cl", "18f", 0.0121, 0.1786, 0.8811]]}}, "values": {"formation_energy_eV_per_atom": -0.974, "energy_above_hull_meV_per_atom": 22, "band_gap_eV": 0.0, "states_at_fermi_level_per_eV_per_atom": 0.26, "unenhanced_sommerfeld_coefficient_mJ_per_K2_per_mol_of_atoms": 0.62, "density_g_per_cm3": 4.54, "volume_Å3_per_atom": 25.2, "magnetic_order": "ferromagnetic", "kind_of_order_is_decided_in_this_method": false, "net_moment_μB_per_formula_unit": 2.99, "band_gap_with_spin_orbit_eV": 0.0, "states_at_fermi_level_with_spin_orbit_per_eV_per_atom": 0.26, "dimensions_of_bonding": 2, "is_polar": false, "nearest_neighbours_Å": {"Ag–Cl": 2.55, "Np–Cl": 2.62}, "neighbours": {"Ag": "6 Cl (4 at 2.55 to 2.61 and 2 at 3.13 to 3.30 Å) [1 more Cl at 3.93 Å]", "Np": "6 Cl at 2.62 Å [NpCl₆ octahedron]", "Cl1": "4 Ag (1 at 2.55, 2 at 2.56 and 1 at 3.30 Å)", "Cl2": "2 Ag at 2.61 and 3.13 Å and 1 Np at 2.62 Å"}, "shortest_distances_of_other_pairs_Å": {"Ag–Ag": 3.52}, "lowest_mixture_of_other_formulas": [{"formula": "Ag2NpCl6", "space_group": "Pnnm", "share_of_atoms": 0.474, "formation_energy_eV_per_atom": -1.448, "structure_is_from": "OQMD"}, {"formula": "Ag3Cl5", "space_group": "C2/m", "share_of_atoms": 0.281, "formation_energy_eV_per_atom": -0.569, "structure_is_by_analogy": true}, {"formula": "Ag3Cl4", "space_group": "P-1", "share_of_atoms": 0.246, "formation_energy_eV_per_atom": -0.613, "structure_is_by_analogy": true}], "energy_above_that_mixture_meV_per_atom": 22}, "notes_on_the_results": {"notes": ["DFT reaches this structure both by itself and after a learned potential has taken the relaxation's first steps. No distortion of lower symmetry was looked for, except any that an order of spins or orbitals brings, so the crystal may be unstable against one.", "Through its 6 Cl, Ag shares edges with 5 Ag, and corners with 4 Ag (Ag–Cl–Ag 122 to 145°) and 2 Np. Through its 6 Cl, Np shares corners with 12 Ag.", "The strongest bonds, judged by their lengths, form layers, and the shortest contact between those is Ag–Cl at 3.13 Å.", "The magnetic order is undecided, since the lowest states are too close to rank with confidence. The spins lie 7.8 Å or more apart and hardly couple, so they would be paramagnetic at all but the lowest temperatures.", "Occupations of the f shells' natural orbitals, out of 1 for each spin, with U = 1 eV on Np: Np, majority 1.00 × 3, 0.15 × 3, 0.00 and minority 0.10 × 2, 0.09, 0.03 × 3, 0.00. These 5f orbitals are found without spin–orbit coupling, which would mix them, so the real states are combinations of them.", "The electrons with a U may settle in several states, and this is the lowest that a search found in this cell.", "Any gap is under 0.05 eV. Its Fermi level lies about 0.3 eV below a gap of about 1.0 eV, with 2 holes between them for every 19 atoms.", "The crystal comes out as a metal with its U, which suits insulators: a U favours moments, and an order of charges or orbitals that would open a gap can be missed."]}, "run_times": {"relaxation_and_ground_state": ["The learned potential PET-OMat, first guess at the structure, which DFT may not use (19 atoms): 8 s on 4 vCPUs (Intel Xeon).", "r²SCAN+U single point, 8 runs (19 atoms): from 63 s (3×3×3 k-mesh, spin-polarised, light settings) to 2.3 min (3×3×3 k-mesh, spin-polarised) on 4 vCPUs (Intel Xeon), summing to 12 min.", "r²SCAN+U single point, 14 runs (spin-polarised, light settings): from 21 s (19 atoms, 54 k-points) to 2.0 min (38 atoms, 32 k-points) on 16 vCPUs (Intel Xeon), summing to 12 min.", "r²SCAN+U search for the lowest filling of the orbitals, 3 runs (19 atoms, 2×2×2 k-mesh, spin-polarised, light settings): 61 s to 14 min each on 4 vCPUs (Intel Xeon), summing to 28 min.", "r²SCAN+U relaxation, 5 runs (spin-polarised): from 3.7 min (19 atoms, 196 k-points, 2 steps) to 6.3 min (38 atoms, 98 k-points, 2 steps) on 16 vCPUs (Intel Xeon), summing to 22 min.", "r²SCAN+U single point with band energies, 2 runs (19 atoms, 196 k-points, spin-polarised): 96 s (bands at 6 k-points) and 3.4 min (bands at 80 k-points) on 16 vCPUs (Intel Xeon).", "r²SCAN+U single point with density of states (19 atoms, 54 k-points, 432-point k-mesh for the density of states, spin-polarised): 1.7 min on 16 vCPUs (Intel Xeon).", "r²SCAN+U+SOC single point with density of states (19 atoms, 54 k-points, 432-point k-mesh for the density of states): 13 min on 16 vCPUs (Intel Xeon).", "Together these used 17 vCPU-hours."]}}